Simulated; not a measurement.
{"formula": "VPt12In3", "space_group": "P4/mmm", "property": "magnetic ground state among collinear orders", "method": {"name": "r²SCAN", "program": "dft", "known_error": "On metals of V to Ni other than oxides and halides in our tests, it told rightly whether a magnet has a net moment or is an antiferromagnet in 82 of 96, made strong magnets' net moments 14% too large on average, and gave moments to 13 of 22 that have no magnetic order. Its competing phases and elements may have used any of our builds. Put on one zero, their energies agreed within 0.13 meV per atom in nine of ten, but about one magnetic run in fifty ended in another state."}, "notes": ["The moments are spins alone, and a site's is that within a sphere whose radius is about 0.4 of its atom's shortest bond.", "A label such as Pt1 counts that element's sites, in the structure's order.", "The values with spin–orbit coupling rest on a further run, with no atom moved and the spins started along c. All the others leave it out.", "The polarisation is averaged over about 0.1 eV.", "Moments that are too large can reverse the polarisation's sign, as they do in iron.", "In our tests r²SCAN made most magnetic metals' net moments too large, a few by over half. A weak moment can be several times too large, and even a large one may not be real."], "caution": "Some of these results are doubtful; see the notes after them.", "values": {"magnetic_order": "ferromagnetic", "kind_of_order_is_decided_in_this_method": false, "net_moment_μB_per_formula_unit": 0.85, "magnetisation_T": 0.039, "site_moments_μB": {"V": 1.29, "Pt1": -0.1, "Pt3": -0.04, "Pt4": -0.06}, "spin_polarisation_at_fermi_level_percent": 9, "with_spin_orbit": {"sizes_of_spin_moments_μB": {"V": 1.27}, "net_spin_moment_μB_per_formula_unit": 0.86}, "without_it_on_the_same_k_points": {"sizes_of_spin_moments_μB": {"V": 1.36}, "net_spin_moment_μB_per_formula_unit": 0.95}, "list_of_orders": [{"order": "parallel spins", "energy_meV_per_magnetic_atom": 0}, {"order": "spins opposed in none of the V–V pairs at 3.98 Å and all at 15.95 Å", "energy_meV_per_magnetic_atom": 2.3}, {"order": "spins opposed in all of the V–V pairs at 3.98 Å and half at 15.95 Å", "energy_meV_per_magnetic_atom": 9.6}, {"order": "spins opposed in all of the V–V pairs at 3.98 Å and none at 15.95 Å", "energy_meV_per_magnetic_atom": 11.9}]}, "structure": {"cell": {"a": 3.982, "c": 15.951}, "sites": [["V", "1a", 0, 0, 0], ["Pt", "1c", 0.5, 0.5, 0], ["Pt", "1d", 0.5, 0.5, 0.5], ["Pt", "2h", 0.5, 0.5, 0.2447], ["Pt", "4i", 0, 0.5, 0.1166], ["Pt", "4i", 0, 0.5, 0.3731], ["In", "1b", 0, 0, 0.5], ["In", "2g", 0, 0, 0.2478]], "relaxed_in": "r²SCAN", "starting_structure": "a calculated one from the Alexandria database"}, "ground_state": {"method": "r²SCAN", "program": "dft", "energy_above_hull_meV_per_atom": 0}, "notes_on_the_results": {"notes": ["By their coarse meshes of k-points, the list's energies can be several meV off.", "The magnetic order is undecided, since the lowest states are too close to rank with confidence. One of them has opposed spins and no net moment, and the values are for another.", "This is the lowest state found from eight collinear starts. The list's distances and energies, per V, are from rougher runs with fewer k-points, on the structure relaxed from parallel spins. With the full k-points, and relaxed only where that promised a gain, the best other state lies 1.0 meV per V higher. The list leaves out further states, from +12.0 up."]}}